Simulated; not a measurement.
{"formula": "CaZn4", "space_group": "I4/mmm", "property": "electron–phonon coupling and superconductivity", "method": {"name": "Harmonic phonons and their coupling to the electrons by linear response in r²SCAN, without spin–orbit coupling, and then the isotropic Eliashberg equations, with an assumed μ* of 0.13, the conventional value (arXiv:cond-mat/9604124), which we take at the phonons' root mean square energy", "program": "dft", "known_error": "In our tests on 39 superconductors it gave 0.3 to 5.5 times the measured transition temperature, and typically 1.3 times, on 20 its λ was typically 1.5 times the value inferred from experiment, and a few metals that hardly superconduct, or don't, got transitions of up to 12 K."}, "notes": ["The mesh of phonons stands for a supercell 12 Å wide. The electrons' smearing of 0.4 eV, with which the phonons were calculated, can hide a weak charge-density wave. For the sums over the Fermi surface, the phonons and their coupling were interpolated onto a much denser mesh.", "Our own script gets the gap at 0 K, which is Δ and not 2Δ, from the isotropic transition by Mitrović's fit, the coherence length from that gap, and the penetration depth from λ and the plasma energy, as means over directions for a crystal without defects."], "caution": "Some of these results are doubtful; see the notes after them.", "values": {"electron_phonon_coupling_lambda": 0.57, "lambda_by_the_element_that_moves": {"Ca": 0.08, "Zn": 0.49}, "three_lowest_branches_share_of_lambda_percent": 46, "most_strongly_coupled_share_of_the_zone_that_gives_half_of_lambda_percent": 44, "superconducting_temperature_K": 1.3, "superconducting_temperature_at_other_mu_star_K": {"0.10": 2.0, "0.16": 0.78}, "superconducting_temperature_anisotropic_K": 1.4, "superconducting_temperature_by_mcmillans_formula_K": 1.6, "superconducting_temperature_by_allen_and_dynes_formula_K": 1.6, "superconducting_gap_meV": 0.2, "gap_spread_percent": 23, "london_penetration_depth_nm": 34, "coherence_length_nm": 600, "sommerfeld_coefficient_with_phonon_enhancement_mJ_per_K2_per_mol_of_formula_units": 8.7, "states_of_both_spins_at_fermi_level_per_eV_per_atom": 0.47, "plasma_energy_eV": 7.4, "root_mean_square_fermi_speed_1e6_m_per_s": 0.9, "coupling_weighted_logarithmic_mean_phonon_energy_meV": 10, "coupling_weighted_root_mean_square_phonon_energy_meV": 14, "lambda_times_mean_square_phonon_energy_meV2": 110, "phonon_energy_below_which_half_of_lambda_lies_meV": 10, "highest_phonon_energy_meV": 27}, "structure": {"cell": {"a": 4.138, "c": 10.801}, "sites": [["Ca", "2a", 0, 0, 0], ["Zn", "4d", 0, 0.5, 0.25], ["Zn", "4e", 0, 0, 0.3851]], "relaxed_in": "r²SCAN", "starting_structure": "a calculated one from the Alexandria database"}, "ground_state": {"method": "r²SCAN", "program": "dft", "energy_above_hull_meV_per_atom": 24, "magnetic_order": "none"}, "notes_on_the_results": {"notes": ["The anisotropic transition temperature is from equations that let the gap vary over the Fermi surface, and follow the density of states away from the Fermi level. At a quarter of that temperature, the middle 90% of the states at the Fermi level have gaps of 0.18 to 0.23 meV, a spread of 23% of their mean.", "With an eighth of the points on the mesh for the Fermi surface, λ comes out within 1%, and the transition within 0.1 K. The full mesh's density of states is within 3% of the converged one. The phonons' own mesh wasn't refined. At q = (0.5, 0, 0.5) in the reciprocal axes of the cell that is given, where a distortion would double the primitive cell, the phonons are merely interpolated, so an instability there could be missed."]}, "run_times": {"this_property": ["r²SCAN single point, 2 runs (5 atoms): 6 s (128 k-points) and 14 s (972 k-points) on 4 vCPUs (Intel Xeon).", "r²SCAN relaxation (5 atoms, 400 k-points, 2 steps): 7 s on 4 vCPUs (Intel Xeon).", "r²SCAN DFPT electron–phonon coupling with its ground state, Boltzmann resistivity and Eliashberg equations (5 atoms, 432 k-points, 16-point q-mesh, 8,192-point fine k- and q-mesh): 84 min on 16 vCPUs (Intel Xeon).", "Together these used 22 vCPU-hours."]}}